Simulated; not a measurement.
{"formula": "BaAg2GeSe3S", "space_group": "Cm", "property": "dielectric response", "method": {"name": "r²SCAN perturbation theory for the field, and r²SCAN+rVV10 finite displacements for the vibrations, at 0 K", "program": "dft", "known_error": "In our tests against measurements, in r²SCAN, electronic permittivities over 5, in transition metals' compounds, were typically 16% too high (12 crystals)."}, "notes": ["In our tests on crystals that have gaps under 1.5 eV and no Pb or Bi, the electronic permittivity was up to 40% off.", "The indices and the reflectance, at normal incidence, hold well below the gap and above the vibrations, and the polarisability is by Clausius and Mossotti's relation. A single permittivity is a mean over directions, and the single index and the reflectance follow from the mean electronic permittivity. The principal indices are listed lowest first, and the birefringence is their spread.", "Tensors have x along a and y in the plane of a and b, and a Born tensor is that of the atom at its site's listed position, with a row for each direction of the field. An element's sites are numbered in the structure's order.", "The listed frequencies are harmonic, at Γ and transverse, with each degenerate set given once, and a negative one is imaginary. Stability away from Γ wasn't calculated.", "The remaining notes are on the crystal's structure and ground state.", "r²SCAN+rVV10 puts Cu's and Ag's filled d levels too high, so such a compound's gap is typically 0.6 to 1.1 eV too narrow, and can close."], "caution": "Some of these results are doubtful; see the notes after them.", "structure": {"cell": {"a": 8.206, "b": 10.021, "c": 6.418, "beta": 129.36}, "sites": [["Ag", "4b", 0, 0.2429, 0], ["Ba", "2a", 0.4862, 0, 0.4913], ["Ge", "2a", 0.9934, 0, 0.5122], ["Se", "2a", 0.6395, 0, 0.115], ["Se", "4b", 0.1517, 0.1939, 0.5046], ["S", "2a", 0.0217, 0, 0.8799]], "relaxed_in": "r²SCAN+rVV10", "starting_structure": "a calculated one from the Open Quantum Materials Database"}, "values": {"static_permittivity": null, "electronic_permittivity": 6.9, "ionic_permittivity": null, "refractive_index": 2.63, "principal_refractive_indices": [2.442, 2.701, 2.73], "birefringence": 0.288, "reflectance_below_the_gap": 0.201, "electronic_polarisability_Å3_per_formula_unit": 32.3, "static_permittivity_tensor": null, "electronic_permittivity_tensor": [[5.97, 0, 0.08], [0, 7.45, 0], [0.08, 0, 7.29]], "born_charges_e": [{"site": "Ag", "mean": 1.14, "tensor": [[0.54, 0.01, 0], [0.09, 1.44, 0.02], [-0.01, 0.03, 1.44]]}, {"site": "Ba", "mean": 2.78, "tensor": [[2.92, 0, -0.06], [0, 2.74, 0], [-0.04, 0, 2.68]]}, {"site": "Ge", "mean": 2.77, "tensor": [[3.09, 0, 0.02], [0, 2.65, 0], [0.02, 0, 2.56]]}, {"site": "Se1", "mean": -1.94, "tensor": [[-1.74, 0, -0.29], [0, -1.71, 0], [-0.16, 0, -2.37]]}, {"site": "Se2", "mean": -1.89, "tensor": [[-1.72, -0.26, -0.06], [-0.12, -2.42, 0.04], [-0.06, -0.02, -1.54]]}, {"site": "S", "mean": -2.1, "tensor": [[-1.9, 0, 0.45], [0, -1.72, 0], [0.32, 0, -2.68]]}], "infrared_active_frequencies_cm-1": [-19, 35, 38, 49, 75, 75, 94, 107, 110, 120, 125, 137, 145, 147, 170, 175, 230, 231, 275, 281, 377], "permittivity_that_each_adds": null, "other_optical_frequencies_cm-1": [], "highest_polar_longitudinal_frequency_cm-1": 393}, "ground_state": {"method": "r²SCAN+rVV10", "program": "dft", "energy_above_hull_meV_per_atom": 8, "magnetic_order": "none"}, "notes_on_the_results": {"notes": ["The least direct gap is only 0.90 eV in r²SCAN+rVV10, whose gaps are usually too narrow, so the electronic permittivity and the figures that grow with it may be too large. In our tests r²SCAN's ε∞ was 7% above measurement in GaAs, but 29% in Cu₂O, whose band edge has d states.", "The static permittivity is too unsure to count as a result. A polar vibration, at 19i cm⁻¹, is too near zero to tell whether the crystal would distort, since for such a vibration a real frequency under 20 cm⁻¹ can't be told from an imaginary one. From the electrons and the real vibrations alone, the static permittivity would be 11.6 along b, and from 9.83 to 11.8 in the plane of a and c, with a mean of 11.1.", "The lowest optical vibration's kinetic energy is 99% Ag, and the highest one's 73% S and 27% Ge."]}, "run_times": {"this_property": ["r²SCAN+rVV10 finite-difference Γ-point phonons with their ground state, 2 runs (8 atoms): 88 s (5×5×5 k-mesh) and 3.8 min (432 k-points) on 16 vCPUs (AMD EPYC).", "r²SCAN DFPT permittivity and Born charges with their ground state (8 atoms, 5×5×5 k-mesh, 7×7×7 k-mesh for the density and further k-points of its own for the field's response): 1.9 min on 16 vCPUs (Intel Xeon).", "Together these used 1.9 vCPU-hours."]}}